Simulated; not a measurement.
{"reaction": "[Al(OiPr)3]2 → 2 Al(OiPr)3", "what": "Splitting the dimer of triisopropoxoaluminium, in the gas", "ligands": {"OiPr": "isopropoxo"}, "about": "Each species is calculated as one uncharged molecule in vacuum, in its lowest form found, whatever its form in a real solid, liquid or vapour. Molecules are chosen to fill series, and some have never been made.", "series": ["Splitting the dimer of M(OiPr)3, in the gas", "Splitting the dimer of AlZ3, in the gas"], "method": {"program": "The DFT code, in Gaussian basis sets, with all electrons and scalar relativity (X2C).", "structures": "Shapes, conformers and spins were searched with the learned potential OrbMol-v2. The lowest few of each spin were then relaxed in PBE0-D3(BJ), which also gave the harmonic vibrations. That used x2c-TZVPPall on C and H, and the energies' basis on other atoms.", "energies": "Single points on those structures, each with a search for lower electronic states, in x2c-TZVPPall (quadruple zeta from K on) with added diffuse functions, and with no counterpoise correction. Open shells are unrestricted, and so is a singlet where that lowers it. Each species has the spin that is lowest in ωB97M-V, which is the main method. ωB97M(2) is a double hybrid.", "thermal_terms": "An ideal gas at 1 bar, of rigid rotors with PBE0-D3(BJ)'s unscaled harmonic vibrations. The entropy of modes under about 100 cm⁻¹ is damped by Grimme's formula. Only one conformer counts, so entropies and free energies of floppy molecules are rough. All the methods share these terms, and the spin–orbit shift.", "charges_and_bond_orders": "Intrinsic charges and spin populations come from the DFT code's own form of intrinsic atomic orbitals, and bond orders are Wiberg–Mayer indices in similar orbitals.", "spin_orbit_coupling": "Only degenerate radicals' first-order lowering is counted, from their PBE0 orbitals, or for a free atom from the DFT code's built-in PBE atom."}, "check_against_measurements": "This reaction counts as unchecked, as the check had too few cases like it. On 20 measured enthalpies of splitting dimers (halides of Li, Na, K, Al, Ga, In, Sn and Fe, and Al2Me6), ωB97M-V is off by a mean of 5 kJ/mol (3.1%), and passes the marks that were set beforehand.", "check_of_the_search": "Of 139 random reactions that were searched again, with 2.5 times the effort and other random starts, 0 of 263 species and 2 of 32 saddles came out over 4 kJ/mol lower. The largest fall in a barrier was 41 kJ/mol (13%). The reaction enthalpies moved by a mean of 0.1 kJ/mol (0.04%). That leaves out 1 whose repeat hadn't ended.", "products_less_reactants": {"enthalpy_at_298_K_kJ_per_mol": {"ωB97M-V": 290.8, "PBE0-D3(BJ)": 286.7, "r²SCAN-D4": 286.1, "ωB97M(2)": 280.8}, "agreement": "The 4 values agree on its sign. They span 10 kJ/mol, or 3% of ωB97M-V's.", "its_parts_kJ_per_mol": {"ωB97M-V electronic energy": 297.3, "spin–orbit shift": 0.0, "PBE0-D3(BJ) zero-point energy": -7.6, "heating to 298 K": 1.0}, "PBE0-D3(BJ)_entropy_at_298_K_J_per_mol_K": 214, "ωB97M-V_Gibbs_energy_at_1_bar_kJ_per_mol": {"298 K": 227, "500 K": 183, "700 K": 141}, "D3(BJ)_dispersion's_part_of_PBE0's_value_kJ_per_mol": 53.5}, "ceilings_on_the_rate": {"method": "A rough ceiling, as no path was searched: the equilibrium constant, times the rate at which the two products would rejoin if every collision of hard spheres 5 Å across did so, and at most kT/h. A barrier to rejoining, a change of spin or the need to line up makes the real rate lower, perhaps by powers of ten. It's the forward rate alone, in the high-pressure limit, so a small molecule at a reactor's pressure can be far slower, and a surface far faster. The rates aren't checked against measurements, and an error of 10 kJ/mol changes one 8-fold at 300 °C. The methods share their entropies, whose error can be tenfold too, and isn't in the spread.", "200 °C": {"log10_of_the_rate_per_s": {"ωB97M-V": -11.6, "PBE0-D3(BJ)": -11.1, "r²SCAN-D4": -11.1, "ωB97M(2)": -10.5}, "spread_across_methods_in_powers_of_ten": 1.1, "in_ωB97M-V": {"set_by": "the products' parting", "ΔH_kJ_per_mol": 288, "log10_of_the_prefactor_of_exp(−ΔH/RT)_per_s": 20.3}}, "300 °C": {"log10_of_the_rate_per_s": {"ωB97M-V": -6.0, "PBE0-D3(BJ)": -5.7, "r²SCAN-D4": -5.6, "ωB97M(2)": -5.1}, "spread_across_methods_in_powers_of_ten": 0.9, "in_ωB97M-V": {"set_by": "the products' parting", "ΔH_kJ_per_mol": 287, "log10_of_the_prefactor_of_exp(−ΔH/RT)_per_s": 20.1}}, "400 °C": {"log10_of_the_rate_per_s": {"ωB97M-V": -2.1, "PBE0-D3(BJ)": -1.8, "r²SCAN-D4": -1.8, "ωB97M(2)": -1.4}, "spread_across_methods_in_powers_of_ten": 0.8, "in_ωB97M-V": {"set_by": "the products' parting", "ΔH_kJ_per_mol": 285, "log10_of_the_prefactor_of_exp(−ΔH/RT)_per_s": 20.0}}}, "species": [{"species": "[Al(OiPr)3]2", "name": "triisopropoxoaluminium dimer", "formula": "C18H42Al2O6", "spin": "singlet", "starts_relaxed": {"by the learned potential": 100, "by DFT, until clearly higher": 3}, "in_PBE0-D3(BJ)": {"bonds_to_the_centre": [{"ligand": "OiPr", "count": 4, "distances_Å": {"Al–O": 1.699}, "bond_order": 0.73, "relaxed_force_constant_N_per_m": 374, "ligand's_intrinsic_charge_e": -0.5}, {"ligand": "OiPr", "count": 2, "binds": "bridging", "distances_Å": {"Al–O": [1.825, 1.829]}, "sum_of_those_bonds'_orders": 0.93, "ligand's_intrinsic_charge_e": -0.36}], "angles_degrees": {"O–Al–O": [82, 110, 112, 115, 116, 117]}, "distance_between_the_centres_Å": 2.767, "bond_order_between_the_centres": 0.04, "centre's_charge_e": {"intrinsic": 1.35, "Bader": 2.55}, "dipole_moment_D": 0.02, "highest_filled_level_eV": -7.31, "orbital_gap_eV": 7.07, "zero_point_energy_kJ_per_mol": 1563.4, "entropy_at_298_K_J_per_mol_K": 889, "strongest_harmonic_infrared_bands_[cm⁻¹,km/mol]": [[729, 529], [1000, 267], [1212, 568], [1225, 416], [3123, 283]], "atoms_Å": "Al 0.000 0.000 0.000; C -0.377 1.685 2.948; C 0.933 1.073 2.483; C 1.723 0.494 3.640; O 0.722 0.059 1.537; H -0.200 2.453 3.704; H -0.916 2.151 2.121; H -1.012 0.913 3.393; H 1.535 1.873 2.026; H 1.146 -0.294 4.130; H 1.959 1.262 4.380; H 2.656 0.058 3.281; C 0.779 -3.315 0.328; C 1.214 -2.446 -0.838; C 2.662 -2.011 -0.696; O 0.368 -1.337 -0.979; H 0.864 -2.755 1.263; H -0.259 -3.629 0.203; H 1.400 -4.211 0.406; H 1.121 -3.035 -1.761; H 2.955 -1.384 -1.541; H 3.332 -2.873 -0.661; H 2.790 -1.439 0.228; C -4.123 -0.085 -0.080; C -2.869 -0.027 0.763; C -2.524 -1.363 1.379; O -1.777 0.414 -0.054; H -4.979 -0.358 0.539; H -4.014 -0.830 -0.871; H -4.336 0.881 -0.541; H -2.996 0.719 1.554; H -3.332 -1.696 2.033; H -2.381 -2.114 0.599; H -1.611 -1.297 1.974; Al -1.664 1.959 -1.026; C -1.296 0.278 -3.974; C -2.604 0.900 -3.515; C -3.381 1.492 -4.674; O -2.389 1.906 -2.562; H -1.476 -0.487 -4.733; H -0.766 -0.196 -3.145; H -0.652 1.046 -4.412; H -3.216 0.103 -3.065; H -2.792 2.277 -5.156; H -3.619 0.730 -5.419; H -4.312 1.935 -4.319; C -2.452 5.274 -1.339; C -2.878 4.400 -0.173; C -4.326 3.962 -0.307; O -2.029 3.292 -0.041; H -2.542 4.716 -2.276; H -1.414 5.588 -1.220; H -3.075 6.168 -1.409; H -2.780 4.985 0.751; H -4.611 3.330 0.537; H -4.998 4.822 -0.334; H -4.459 3.394 -1.232; C 2.461 2.028 -0.962; C 1.202 1.983 -1.797; C 0.860 3.326 -2.401; O 0.112 1.542 -0.977; H 3.315 2.301 -1.585; H 2.362 2.768 -0.165; H 2.671 1.057 -0.509; H 1.319 1.242 -2.594; H 1.665 3.658 -3.058; H 0.725 4.071 -1.614; H -0.057 3.269 -2.991"}}, {"species": "Al(OiPr)3", "name": "triisopropoxoaluminium", "formula": "C9H21AlO3", "spin": "singlet", "starts_relaxed": {"by the learned potential": 52, "by DFT, until clearly higher": 2}, "in_PBE0-D3(BJ)": {"bonds_to_the_centre": [{"ligand": "OiPr", "count": 3, "distances_Å": {"Al–O": 1.684}, "bond_order": 0.8, "relaxed_force_constant_N_per_m": 405, "ligand's_intrinsic_charge_e": -0.47}], "angles_degrees": {"O–Al–O": [120]}, "centre's_charge_e": {"intrinsic": 1.41, "Bader": 2.52}, "dipole_moment_D": 0.01, "highest_filled_level_eV": -7.8, "orbital_gap_eV": 7.45, "zero_point_energy_kJ_per_mol": 777.9, "entropy_at_298_K_J_per_mol_K": 552, "strongest_harmonic_infrared_bands_[cm⁻¹,km/mol]": [[1054, 268], [1210, 862], [3016, 128], [3121, 163], [3128, 150]], "atoms_Å": "Al 0.000 0.000 0.000; C 1.163 -3.183 -0.025; C 0.601 -2.482 -1.246; C 1.699 -1.982 -2.166; O -0.249 -1.423 -0.865; H 1.763 -4.049 -0.311; H 1.800 -2.498 0.543; H 0.355 -3.527 0.623; H -0.022 -3.193 -1.802; H 2.344 -1.278 -1.632; H 2.317 -2.808 -2.523; H 1.270 -1.475 -3.032; C 1.911 2.748 0.553; C 2.046 1.453 1.333; C 1.374 1.539 2.690; O 1.533 0.370 0.591; H 0.855 2.984 0.397; H 2.397 2.658 -0.420; H 2.372 3.579 1.090; H 3.113 1.246 1.484; H 0.309 1.756 2.568; H 1.479 0.595 3.227; H 1.817 2.331 3.298; C -2.811 1.042 -1.588; C -2.649 1.025 -0.079; C -3.339 -0.171 0.549; O -1.284 1.054 0.275; H -3.865 1.093 -1.868; H -2.385 0.133 -2.022; H -2.300 1.907 -2.015; H -3.093 1.940 0.330; H -4.411 -0.160 0.339; H -3.202 -0.165 1.632; H -2.921 -1.099 0.148"}}], "notes_on_the_results": {"remarks": ["The dimer is bridged by 2 OiPr."]}, "run_times": ["search over shapes, conformers and spins, with the learned potential OrbMol-v2, 2 runs (34 to 68 atoms): 486 to 4,171 s each on 4 vCPUs (AMD EPYC).", "PBE0-D3(BJ) relaxations and vibrations, in the DFT code (68 atoms): 99 s on one H200.", "single points in four functionals, with PBE0's charges and bond orders, in the DFT code (68 atoms): 42 s on one H200.", "PBE0-D3(BJ) relaxations and vibrations, in the DFT code (34 atoms): 280 s on 16 vCPUs (AMD EPYC).", "single points in four functionals, with PBE0's charges and bond orders, in the DFT code (34 atoms): 145 s on 16 vCPUs (AMD EPYC)."]}